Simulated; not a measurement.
{"formula": "KTlTcCl6", "space_group": "P-31c", "property": "relaxed structure and formation energy", "method": {"name": "r²SCAN+rVV10", "program": "our DFT code"}, "notes": ["The values with spin–orbit coupling rest on a further run, with no atom moved and the spins started along c. All the others leave it out. In our tests on six compounds, our DFT code and VASP differed by 0.01 eV per atom on average in the coupling's effect on the formation energy.", "The hull is built from a list of measured and predicted phases of these elements, in the same method. Most of those were relaxed by a learned potential and then loosely by DFT, which in a few left the potential's cell as it was.", "In our tests the cohesive energies of 22 transition metals missed by 0.4 eV per atom on average, and a compound carries its elements' errors in proportion.", "Without spin–orbit coupling, which lowers free atoms of Tl, Pb, Bi and Po, the cohesive energy is too high.", "The density takes Tc's mass number as 98.", "The formation energy is relative to bcc K, hcp Tl, hcp Tc and Cl₂ molecules.", "Our list of phases has no other structure of this formula, so none was compared.", "Technetium has no stable isotope, so this crystal is radioactive.", "Without a U, the gap in r²SCAN+rVV10 of a compound with moments on an open d shell can be several times too narrow.", "r²SCAN+rVV10 can choose the wrong magnetic order, or give one to a crystal that really has none."], "structure": {"cell": {"a": 7.441, "c": 11.177}, "sites": [["K", "2c", "1/3", "2/3", 0.25], ["Tl", "2b", 0, 0, 0], ["Tc", "2d", "2/3", "1/3", 0.25], ["Cl", "12i", 0.0737, 0.4077, 0.6278]], "relaxed_in": "r²SCAN+rVV10", "before_relaxation": {"source": "a calculated one from the Alexandria database", "space_group": "P-31c", "cell": {"a": 7.516, "c": 11.997}, "sites": [["K", "2c", "1/3", "2/3", 0.25], ["Tl", "2b", 0, 0, 0], ["Tc", "2d", "2/3", "1/3", 0.25], ["Cl", "12i", 0.0752, 0.4088, 0.6347]]}}, "values": {"formation_energy_eV_per_atom": -1.383, "energy_above_hull_meV_per_atom": 91, "cohesive_energy_eV_per_atom": 3.36, "band_gap_eV": 1.99, "gap_is_direct": false, "least_direct_gap_eV": 2.05, "density_g_per_cm3": 3.43, "volume_Å3_per_atom": 29.78, "magnetic_order": "antiferromagnetic", "kind_of_order_is_decided_in_this_method": true, "net_moment_μB_per_formula_unit": 0.0, "formation_energy_with_spin_orbit_eV_per_atom": -1.362, "band_gap_with_spin_orbit_eV": 1.93, "dimensions_of_bonding": 3, "is_polar": false, "nearest_neighbours_Å": {"Tc–Cl": 2.36, "K–Cl": 3.11, "Tl–Cl": 3.14}, "neighbours": {"K": "6 Cl at 3.11 Å", "Tl": "6 Cl at 3.14 Å [TlCl₆ octahedron, angles 79 to 101°]", "Tc": "6 Cl at 2.36 Å [TcCl₆ octahedron]", "Cl": "1 Tc at 2.36 Å, 1 K at 3.11 Å and 1 Tl at 3.14 Å"}, "lowest_mixture_of_other_formulas": [{"formula": "K2TcCl6", "space_group": "Fm-3m", "share_of_atoms": 0.5, "formation_energy_eV_per_atom": -1.712, "structure_is_from": "the Materials Project"}, {"formula": "Tl2TcCl6", "space_group": "Fm-3m", "share_of_atoms": 0.5, "formation_energy_eV_per_atom": -1.236, "structure_is_from": "Alexandria"}], "energy_above_that_mixture_meV_per_atom": 91}, "notes_on_the_results": {"notes": ["DFT reaches this structure both by itself and after a learned potential has taken the relaxation's first steps. No distortion of lower symmetry was looked for, except any that an order of spins or orbitals brings, so the crystal may be unstable against one.", "Through its 6 Cl, Tl shares corners with 6 Tc. Through its 6 Cl, Tc shares corners with 6 Tl. That count leaves out K.", "The band gap is indirect, from a point near k = (0.33, 0.33, 0.17) to a point near k = (0, 0, 0.33). The least direct gap lies at a point near k = (0.33, 0.33, 0.17). Here k is in the reciprocal axes of the conventional cell."], "on_the_method": {"known_error": "On compounds with a large volume per atom in our tests, it missed measured formation enthalpies by 0.06 eV per atom and volumes by 1.7% on average. Its competing phases and elements may have used any of our builds. Put on one zero, their energies agreed within 0.13 meV per atom in nine of ten, but about one magnetic run in fifty ended in another state."}}, "run_times": {"relaxation_and_ground_state": ["The learned potential PET-MAD, first guess at the structure, which DFT may not use (18 atoms): 14 s on 4 vCPUs (Intel Xeon).", "Our DFT code, r²SCAN+rVV10 single point, 6 runs (18 atoms): from 12 s (18 k-points, light settings) to 35 s (3×3×3 k-mesh, spin-polarised) on 4 vCPUs (Intel Xeon), summing to 2.2 min.", "Our DFT code, r²SCAN+rVV10 single point, 7 runs (spin-polarised, light settings): from 12 s (36 atoms, 9 k-points) to 34 s (36 atoms, 24 k-points) on 16 vCPUs (Intel Xeon), summing to 2.1 min.", "Our DFT code, r²SCAN+rVV10 relaxation, 6 runs (18 atoms, spin-polarised): from 6 s (18 k-points, 2 steps) to 18 s (81 k-points, 2 steps) on 16 vCPUs, summing to 76 s.", "Our DFT code, r²SCAN+rVV10 single point with band energies, 3 runs (18 atoms, spin-polarised): from 22 s (18 k-points, bands at 10 k-points) to 48 s (81 k-points, bands at 16 k-points) on 16 vCPUs (Intel Xeon), summing to 1.7 min.", "Our DFT code, r²SCAN+rVV10+SOC single point with band energies (18 atoms, 18 k-points, bands at 10 k-points): 41 s on 16 vCPUs (Intel Xeon).", "Together these used 1.7 vCPU-hours."]}}